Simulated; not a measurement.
{"formula": "La2Zn2Al3", "space_group": "C2/m", "property": "plasma frequency and Fermi velocity", "method": {"name": "r²SCAN", "program": "The DFT code and BoltzTraP2 26.3.1", "known_error": "In our tests on 28 metals, its plasma frequencies missed the measured ones by 13% in the median and were mostly too high, most of all in the magnets Fe and FeSn, at 1.7 and 2.6 times the measured."}, "notes": ["BoltzTraP2 interpolated the bands from 1102 irreducible k-points. The sums over the Fermi surface are at 300 K, without spin–orbit coupling. The plasma frequency is Drude's, unscreened. All electrons are taken to have one mean free path λ, which isn't calculated. Correlations that make electrons heavier are left out."], "structure": {"cell": {"a": 10.955, "b": 4.472, "c": 6.853, "beta": 113.57}, "sites": [["La", "4i", 0.3437, 0, 0.2222], ["Zn", "4i", 0.3517, 0, 0.7302], ["Al", "2a", 0, 0, 0], ["Al", "4i", 0.0934, 0, 0.4214]], "relaxed_in": "r²SCAN", "starting_structure": "a calculated one from the Alexandria database"}, "values": {"plasma_frequency_eV": 3.53, "rms_fermi_velocity_1e5_m_per_s": 4.92, "resistivity_times_mean_free_path_1e-16_ohm_m2": 21.0, "lowest_plasma_frequency_eV": 3.23, "highest_plasma_frequency_eV": 3.71, "resistivity_times_mean_free_path_along_best_axis_1e-16_ohm_m2": 18.9, "resistivity_times_mean_free_path_along_worst_axis_1e-16_ohm_m2": 24.1}, "ground_state": {"method": "r²SCAN", "program": "dft", "energy_above_hull_meV_per_atom": 65, "magnetic_order": "none"}, "notes_on_the_results": {"notes": ["The plasma frequency is 3.71 eV at 11° from the normal to the ab plane, 3.61 along b and 3.23 at 11° from a, with a root mean square of 3.53. On their own k-mesh, these sums have 0.43 states per eV and atom at the Fermi level.", "The resistivity times λ is 18.9 × 10⁻¹⁶ Ω m² normal to the ab plane, 20.7 along b and 24.1 along a, with a harmonic mean of 21.0."]}, "run_times": {"this_property": ["r²SCAN single point with band energies, 5 runs (7 atoms, 288 k-points): from 8 s (bands at 320 k-points) to 12 s (bands at 1,102 k-points) on 16 vCPUs (AMD EPYC), summing to 49 s.", "BoltzTraP2, band interpolation and Boltzmann transport, 3 runs (7 atoms): from 5 s (4 bands, 144 irreducible k-points) to 8 s (5 bands, 1,102 irreducible k-points) on 4 vCPUs (AMD EPYC), summing to 18 s.", "Together these used 14 vCPU-minutes."]}}